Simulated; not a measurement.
{"formula": "Cs2RbK3H6", "space_group": "C2/m", "property": "spin–orbit splittings at the band edges", "method": {"name": "r²SCAN with spin–orbit coupling", "program": "dft", "known_error": "In our tests on 11 semiconductors with no atom heavier than tellurium, r²SCAN's split-off energies were typically 5% under the measured ones (in Carrier and Wei, arXiv:cond-mat/0403409), while its gaps are usually too narrow, and its spin splittings have had only one test against measurement (Sakano et al., arXiv:1205.3005)."}, "notes": ["The bands, and so the gap, were made self-consistent with spin–orbit coupling, with no atom moved.", "The crystal has an inversion, which with time reversal keeps every level twofold, so no band's spins are split.", "Coordinates of k are in the reciprocal axes of the conventional cell.", "The remaining notes are on the crystal's structure and ground state.", "The gap in r²SCAN+rVV10 is typically 20 to 30% too narrow, by our tests."], "structure": {"cell": {"a": 18.277, "b": 4.14, "c": 8.404, "beta": 104.25}, "sites": [["Cs", "4i", 0.332, 0, 0.6661], ["Rb", "2a", 0, 0, 0], ["K", "2c", 0, 0, 0.5], ["K", "4i", 0.3351, 0, 0.164], ["H", "4i", 0.1583, 0, 0.6013], ["H", "4i", 0.1688, 0, 0.0656], ["H", "4i", 0.4951, 0, 0.2529]], "relaxed_in": "r²SCAN+rVV10", "starting_structure": "a calculated one from the Alexandria database"}, "values": {"r²SCAN_gap_without_the_coupling_eV": 3.03, "r²SCAN_gap_with_the_coupling_eV": 3.03, "valence_top_at": "Γ", "conduction_bottom_at": "zone-boundary point k = (0.5, 0.5, 0)", "valence_spin_splitting_meV": 0, "valence_spin_splitting_coefficient_α_eV_Å": 0, "conduction_spin_splitting_meV": 0, "conduction_spin_splitting_coefficient_α_eV_Å": 0}, "ground_state": {"method": "r²SCAN+rVV10", "program": "dft", "energy_above_hull_meV_per_atom": 17, "magnetic_order": "none"}, "notes_on_the_results": {"notes": ["Without the coupling, neither edge is a threefold level that lies clear of the other bands, so no split-off energy is given."]}, "run_times": {"this_property": ["r²SCAN single point, 2 runs (12 atoms): 4 s (36 k-points) and 8 s (135 k-points) on 4 vCPUs (AMD EPYC).", "r²SCAN single point with band energies (12 atoms, 36 k-points, bands at 85 k-points): 6 s on 16 vCPUs (Intel Xeon).", "r²SCAN single point with band energies (12 atoms, 36 k-points, bands at 35 k-points): 7 s on 4 vCPUs (AMD EPYC).", "r²SCAN+SOC single point with band energies (12 atoms, 36 k-points, with a search for the band edges over many further k-points): 13 s on 16 vCPUs (Intel Xeon).", "Together these used 6.3 vCPU-minutes."]}}